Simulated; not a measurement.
{"material": "amorphous Hf₀.₆Sc₀.₄O₁.₈ on monolayer WSe₂", "family": "amorphous insulators on monolayer channels", "design": {"channel": "WSe2", "host": "Hf", "guest": "Sc", "share": 0.4, "nitrogen": 0}, "what": "one periodic stack of amorphous Hf₀.₆Sc₀.₄O₁.₈ and monolayer WSe₂, with two interfaces", "formula": "Hf27Sc18W12H8O85Se24", "method": "A stack is periodic, with one perfect trigonal prismatic sheet of 12 formula units between the two faces of a film of the insulator. The film was melted and quenched alone by the learned potential PET-MAD, with every mass set to 25 u, and four hydrogens on each face, which extra anions balance (two H₂O in an oxide). Restraints kept it within 21 Å, the anions apart, and each hydrogen on an anion near its face. That potential, with D3's dispersion, laid the sheet on the film and set the stack's height. Then r²SCAN+rVV10 relaxed its atoms for up to about eight steps at Γ, and r²SCAN at one other k-point lined up the sheet and the film's middle by the potentials at their atoms. The insulator's edges are medians over 6 cells of the glass alone, which PET-MAD quenched and r²SCAN relaxed. They are from PBE0 with 1/ε∞ of exact exchange, in one snapshot of PET-MAD's zero-point and 300 K vibrations. The sheet is cut from the 2H crystal, as r²SCAN+rVV10 relaxes that. Its edges are the free sheet's in HSE06, each moved as spin–orbit coupling moves r²SCAN's. The code is our DFT code, but for the crystal, the spin–orbit shifts and the glass's ε∞, which are VASP's.", "check_against_measurements": {"summary": "This method failed its check, against 20 barriers for holes by photoemission on MoS₂ and WS₂ of one or more layers. A change of insulator was 1.31 eV off (root mean square), where 0.5 was allowed and predicting no change gives 1.28. The values were 1.0 eV off, and the worst, one each of TiO₂ and ZnO, 2.5 eV. Three changes of channel on silica were 0.95 eV off, against 0.57. Six conduction edges by internal photoemission were from 0.4 eV too low to 1.4 eV too high. These figures are from before hydrogen was tethered to the anions in the melt. The channel's gap, which the barrier for electrons subtracts, is unchecked, as are the density, the permittivity and the bonds.", "properties": {}}, "caveats": ["The barriers rest on the dipoles of the film's faces, which the potential and the assumed amount of hydrogen set, and the standard errors leave that out. The potential feels no long-range field, and nothing keeps a film unpolarised. So a stack's barriers are for the film's middle, between faces whose own can differ by 2 eV. An insulator that is grown on a sheet may meet it quite differently, and its screening of the sheet's gap isn't included.", "A stack has a gap if r²SCAN gives it over 0.3 eV at its one k-point. The others are averaged in, and the mean is unsound if they are the majority.", "By our own rule, a cell is partly crystallised if its cations' strongest Bragg peak is over half a perfect crystal's. Glassy ones have 0.15 to 0.4 of it, and some lie between.", "The hybrid's gaps of these glasses can miss those of real films by about 2 eV either way. Silica's is 9.9 eV against a measured 8.9 (Afanas'ev and Stesmans, 2000).", "The quick quench leaves defects in some films, such as molecules of water, or silicon with under four anions."], "this_stack": {"electron_barrier_ev": 2.199, "hole_barrier_ev": 2.114, "r2scan_gap_at_one_k_point_ev": 2.292}, "mean_of_all_stacks": {"electron_barrier_ev": 1.854, "hole_barrier_ev": 2.458, "percent_with_a_gap": 100.0}, "partly_crystallised": false, "strongest_bragg_peak_of_the_cations": 0.233, "closest_pair_across_without_hydrogen": {"atoms": "Se–O", "angstrom": 3.05}, "hydrogens_on_no_anion": 0, "quench_ps": 13.8, "structure_from_learned_potential": {"lattice_angstrom": [[11.424, 0.0, 0.0], [-5.712, 9.894, 0.0], [0.0, 0.0, 24.619]], "sites_fractional": [["W", 0.1784, 0.6858, 0.0679], ["Se", 0.8461, 0.3505, 0.0035], ["Se", 0.8453, 0.3518, 0.1369], ["W", 0.3459, 0.0195, 0.0679], ["Se", 0.0112, 0.6847, 0.0004], ["Se", 0.0126, 0.6865, 0.1357], ["W", 0.1782, 0.186, 0.0678], ["Se", 0.8454, 0.8522, 0.0005], ["Se", 0.8451, 0.8514, 0.1356], ["W", 0.3458, 0.5193, 0.0676], ["Se", 0.0113, 0.1854, 0.0008], ["Se", 0.012, 0.184, 0.1364], ["W", 0.512, 0.8517, 0.068], ["Se", 0.1774, 0.5176, 0.0008], ["Se", 0.1794, 0.5198, 0.1354], ["W", 0.5133, 0.3531, 0.0677], ["Se", 0.1791, 0.0192, 0.0005], ["Se", 0.1788, 0.0204, 0.1347], ["W", 0.6784, 0.685, 0.0679], ["Se", 0.3462, 0.3525, 0.0004], ["Se", 0.3458, 0.3523, 0.1347], ["W", 0.8447, 0.0184, 0.0686], ["Se", 0.5123, 0.6855, 1.0], ["Se", 0.5118, 0.6851, 0.1355], ["W", 0.6781, 0.1839, 0.0695], ["Se", 0.3454, 0.852, 0.0004], ["Se", 0.3453, 0.8527, 0.1353], ["W", 0.8458, 0.5192, 0.0688], ["Se", 0.5145, 0.1856, 0.0011], ["Se", 0.5112, 0.1868, 0.1353], ["W", 0.0118, 0.8519, 0.0679], ["Se", 0.6806, 0.5189, 0.0004], ["Se", 0.6784, 0.5189, 0.1358], ["W", 0.0127, 0.3509, 0.0694], ["Se", 0.6786, 0.0188, 0.001], ["Se", 0.6772, 0.0168, 0.1364], ["O", 0.8452, 0.9199, 0.6749], ["Hf", 0.6297, 0.1668, 0.6354], ["Hf", 0.4324, 0.4855, 0.6678], ["O", 0.1247, 0.5611, 0.6918], ["O", 0.2197, 0.2782, 0.8714], ["O", 0.4371, 0.9034, 0.7654], ["O", 0.3171, 0.4886, 0.2508], ["O", 0.9773, 0.2685, 0.4042], ["Hf", 0.2873, 0.9114, 0.7214], ["O", 0.7423, 0.3372, 0.317], ["Hf", 0.1338, 0.4828, 0.4214], ["O", 0.9069, 0.5967, 0.6839], ["O", 0.7119, 0.3614, 0.6658], ["Hf", 0.9344, 0.4287, 0.6602], ["O", 0.2335, 0.7429, 0.5631], ["O", 0.1727, 0.8936, 0.2508], ["O", 0.5449, 0.4459, 0.7207], ["O", 0.7706, 0.1129, 0.2667], ["O", 0.2229, 0.6777, 0.4348], ["Hf", 0.7942, 0.7905, 0.3476], ["O", 0.8728, 0.9369, 0.2838], ["Sc", 0.9632, 0.7865, 0.6715], ["Sc", 0.0951, 0.9679, 0.4108], ["Hf", 0.5952, 0.9307, 0.405], ["O", 0.193, 0.3932, 0.4782], ["Hf", 0.6869, 0.7724, 0.6197], ["O", 0.5958, 0.2642, 0.7619], ["Sc", 0.2974, 0.2751, 0.4595], ["O", 0.8474, 0.0577, 0.7802], ["O", 0.5345, 0.0126, 0.5774], ["Sc", 0.8254, 0.3219, 0.398], ["O", 0.8169, 0.4007, 0.8874], ["O", 0.4793, 0.0795, 0.2472], ["Hf", 0.2357, 0.6169, 0.6228], ["Hf", 0.8295, 0.8836, 0.7547], ["O", 0.8322, 0.7243, 0.6098], ["O", 0.0736, 0.4441, 0.5966], ["Hf", 0.2882, 0.1493, 0.8417], ["O", 0.9973, 0.4936, 0.367], ["O", 0.954, 0.7695, 0.3797], ["O", 0.6698, 0.523, 0.5223], ["O", 0.2864, 0.5061, 0.3709], ["O", 0.3252, 0.5113, 0.602], ["O", 0.6177, 0.7961, 0.3514], ["Sc", 0.3342, 0.9295, 0.6018], ["O", 0.1439, 0.967, 0.864], ["O", 0.9989, 0.6272, 0.8427], ["Hf", 0.2786, 0.4402, 0.8068], ["O", 0.1413, 0.7717, 0.7665], ["O", 0.2838, 0.6255, 0.8025], ["O", 0.9622, 0.7306, 0.4929], ["O", 0.2309, 0.9928, 0.3548], ["O", 0.4352, 0.0885, 0.6723], ["O", 0.6186, 0.818, 0.776], ["O", 0.2211, 0.2169, 0.3847], ["Hf", 0.9125, 0.2581, 0.7699], ["O", 0.3382, 0.0705, 0.558], ["Hf", 0.8628, 0.3477, 0.5342], ["O", 0.076, 0.1611, 0.6019], ["O", 0.7435, 0.1202, 0.37], ["O", 0.8354, 0.7906, 0.8331], ["Sc", 0.6573, 0.63, 0.8093], ["Hf", 0.3177, 0.069, 0.2831], ["O", 0.0929, 0.0912, 0.4741], ["O", 0.6484, 0.2895, 0.568], ["O", 0.6855, 0.0828, 0.6995], ["O", 0.6979, 0.6842, 0.4173], ["O", 0.8258, 0.239, 0.6114], ["O", 0.3314, 0.5062, 0.7303], ["O", 0.457, 0.4776, 0.4563], ["O", 0.0115, 0.8991, 0.7502], ["Hf", 0.4299, 0.2389, 0.7249], ["O", 0.322, 0.3136, 0.5455], ["Sc", 0.0955, 0.5779, 0.7786], ["Sc", 0.9267, 0.6062, 0.3413], ["O", 0.7604, 0.6073, 0.3116], ["O", 0.0727, 0.2669, 0.2976], ["Hf", 0.7882, 0.6107, 0.462], ["O", 0.7244, 0.1723, 0.8201], ["Hf", 0.6502, 0.2991, 0.8401], ["Hf", 0.1351, 0.7276, 0.4899], ["Sc", 0.3843, 0.0332, 0.4071], ["Hf", 0.6355, 0.008, 0.7717], ["O", 0.2111, 0.9094, 0.4543], ["Sc", 0.527, 0.1576, 0.5104], ["Sc", 0.1467, 0.3379, 0.5559], ["O", 0.3089, 0.066, 0.77], ["O", 0.3, 0.2262, 0.2675], ["Sc", 0.8956, 0.1064, 0.6336], ["Sc", 0.7411, 0.4814, 0.7335], ["O", 0.3286, 0.2939, 0.7831], ["Hf", 0.0217, 0.8115, 0.8208], ["O", 0.7546, 0.6796, 0.7372], ["Sc", 0.7352, 0.5072, 0.5997], ["O", 0.0797, 0.3794, 0.8081], ["Sc", 0.2495, 0.1577, 0.5961], ["O", 0.5768, 0.5401, 0.6126], ["O", 0.4261, 0.1964, 0.4539], ["O", 0.5084, 0.9973, 0.4632], ["O", 0.6985, 0.4877, 0.8186], ["O", 0.9008, 0.5034, 0.5855], ["Hf", 0.2635, 0.3348, 0.3219], ["Hf", 0.6155, 0.4064, 0.3441], ["O", 0.9146, 0.9894, 0.3833], ["O", 0.7432, 0.9829, 0.4669], ["Hf", 0.9402, 0.1205, 0.4577], ["Sc", 0.4848, 0.521, 0.537], ["Hf", 0.901, 0.1208, 0.321], ["Sc", 0.4225, 0.7205, 0.7379], ["O", 0.169, 0.8996, 0.6538], ["O", 0.4966, 0.757, 0.4479], ["O", 0.4654, 0.5588, 0.8475], ["O", 0.7339, 0.265, 0.4716], ["O", 0.4806, 0.4664, 0.3399], ["O", 0.3403, 0.2767, 0.6604], ["O", 0.7456, 0.9568, 0.5862], ["O", 0.5628, 0.7228, 0.5525], ["Sc", 0.6008, 0.9037, 0.5261], ["Hf", 0.4829, 0.6115, 0.3992], ["O", 0.7625, 0.4759, 0.4027], ["Hf", 0.6227, 0.1313, 0.3015], ["O", 0.4663, 0.2072, 0.872], ["O", 0.8906, 0.4192, 0.7532], ["O", 0.9485, 0.2294, 0.5228], ["O", 0.997, 0.4966, 0.4816], ["O", 0.3431, 0.796, 0.6694], ["O", 0.4896, 0.2052, 0.3418], ["O", 0.4859, 0.9723, 0.352], ["O", 0.531, 0.7009, 0.6747], ["O", 0.967, 0.2668, 0.6946], ["H", 0.1908, 0.8544, 0.2196], ["H", 0.3449, 0.454, 0.2204], ["H", 0.2362, 0.4872, 0.2379], ["H", 0.8453, 0.9227, 0.2463], ["H", 0.4605, 0.6309, 0.8659], ["H", 0.1643, 0.2631, 0.903], ["H", 0.8604, 0.3582, 0.9055], ["H", 0.9272, 0.5494, 0.8635]]}, "structure_after_r2scan": {"lattice_angstrom": [[11.424, 0.0, 0.0], [-5.712, 9.894, 0.0], [0.0, 0.0, 24.619]], "sites_fractional": [["W", 0.2629, 0.7379, 0.0658], ["Se", 0.9304, 0.4027, 0.0003], ["Se", 0.9289, 0.403, 0.1351], ["W", 0.4293, 0.07, 0.0669], ["Se", 0.095, 0.7369, 0.9983], ["Se", 0.0963, 0.7366, 0.1338], ["W", 0.2624, 0.2362, 0.067], ["Se", 0.9285, 0.9026, 0.9987], ["Se", 0.9288, 0.9024, 0.1348], ["W", 0.4294, 0.5698, 0.0666], ["Se", 0.0949, 0.2356, 0.9998], ["Se", 0.0952, 0.2351, 0.1353], ["W", 0.5952, 0.9029, 0.0664], ["Se", 0.2621, 0.569, 0.9987], ["Se", 0.2621, 0.5719, 0.1335], ["W", 0.5964, 0.403, 0.0669], ["Se", 0.2628, 0.0704, 0.9988], ["Se", 0.2629, 0.0701, 0.1347], ["W", 0.7623, 0.736, 0.0667], ["Se", 0.4294, 0.4028, 0.999], ["Se", 0.4293, 0.4029, 0.1347], ["W", 0.9281, 0.0686, 0.067], ["Se", 0.5957, 0.736, 0.9986], ["Se", 0.5957, 0.7367, 0.1346], ["W", 0.7621, 0.2358, 0.0673], ["Se", 0.4296, 0.9044, 0.9982], ["Se", 0.4289, 0.9032, 0.1346], ["W", 0.9288, 0.5698, 0.0666], ["Se", 0.5963, 0.2363, 0.9993], ["Se", 0.5955, 0.2359, 0.1353], ["W", 0.0957, 0.9037, 0.0665], ["Se", 0.7623, 0.5695, 0.9987], ["Se", 0.7628, 0.5697, 0.1348], ["W", 0.0957, 0.4024, 0.0674], ["Se", 0.7623, 0.07, 0.9989], ["Se", 0.7615, 0.0683, 0.1349], ["O", 0.8291, 0.9154, 0.6751], ["Hf", 0.6046, 0.1524, 0.6369], ["Hf", 0.4228, 0.4796, 0.6687], ["O", 0.0967, 0.5469, 0.6936], ["O", 0.205, 0.2803, 0.8698], ["O", 0.4174, 0.8926, 0.7686], ["O", 0.3365, 0.5053, 0.2521], ["O", 0.9448, 0.2451, 0.3999], ["Hf", 0.2678, 0.9021, 0.7245], ["O", 0.7174, 0.3339, 0.3096], ["Hf", 0.1041, 0.4474, 0.4189], ["O", 0.8822, 0.5805, 0.6753], ["O", 0.6855, 0.3508, 0.6635], ["Hf", 0.9151, 0.415, 0.6576], ["O", 0.2024, 0.7153, 0.5723], ["O", 0.1265, 0.9071, 0.2567], ["O", 0.5248, 0.448, 0.7301], ["O", 0.7383, 0.0979, 0.2662], ["O", 0.2093, 0.6059, 0.4649], ["Hf", 0.7677, 0.7773, 0.3465], ["O", 0.8332, 0.9202, 0.2821], ["Sc", 0.9427, 0.7764, 0.6745], ["Sc", 0.063, 0.8903, 0.4277], ["Hf", 0.5899, 0.9231, 0.4046], ["O", 0.1313, 0.3196, 0.4719], ["Hf", 0.6727, 0.765, 0.6198], ["O", 0.5799, 0.2614, 0.7619], ["Sc", 0.2726, 0.2465, 0.4571], ["O", 0.8273, 0.0499, 0.7834], ["O", 0.5091, 0.9931, 0.5806], ["Sc", 0.7972, 0.308, 0.4008], ["O", 0.7905, 0.3862, 0.8927], ["O", 0.4342, 0.0594, 0.2527], ["Hf", 0.222, 0.5966, 0.6297], ["Hf", 0.8142, 0.8808, 0.7554], ["O", 0.8243, 0.725, 0.6079], ["O", 0.0609, 0.4299, 0.5995], ["Hf", 0.2639, 0.1421, 0.8422], ["O", 0.9763, 0.4842, 0.3689], ["O", 0.9168, 0.7353, 0.378], ["O", 0.6572, 0.5136, 0.5211], ["O", 0.2611, 0.5055, 0.3685], ["O", 0.3135, 0.4962, 0.6014], ["O", 0.5894, 0.7768, 0.3518], ["Sc", 0.3081, 0.9078, 0.6048], ["O", 0.1193, 0.9608, 0.865], ["O", 0.9791, 0.6182, 0.8443], ["Hf", 0.2517, 0.4275, 0.8015], ["O", 0.1118, 0.7593, 0.7655], ["O", 0.2613, 0.614, 0.8003], ["O", 0.9489, 0.7188, 0.4853], ["O", 0.2017, 0.9733, 0.3661], ["O", 0.4128, 0.0754, 0.6747], ["O", 0.6016, 0.8073, 0.775], ["O", 0.2115, 0.2294, 0.3816], ["Hf", 0.8856, 0.2466, 0.7674], ["O", 0.3113, 0.0478, 0.5602], ["Hf", 0.8241, 0.3141, 0.5335], ["O", 0.065, 0.1535, 0.6026], ["O", 0.7145, 0.1164, 0.368], ["O", 0.8103, 0.776, 0.8292], ["Sc", 0.6322, 0.6126, 0.8], ["Hf", 0.2857, 0.0636, 0.2928], ["O", 0.0701, 0.0498, 0.4689], ["O", 0.6241, 0.2663, 0.5675], ["O", 0.6655, 0.0813, 0.7054], ["O", 0.6732, 0.6685, 0.4182], ["O", 0.8009, 0.2243, 0.6135], ["O", 0.3008, 0.4975, 0.7232], ["O", 0.4197, 0.4632, 0.4593], ["O", 0.9978, 0.9014, 0.7527], ["Hf", 0.4118, 0.231, 0.7273], ["O", 0.3002, 0.297, 0.5439], ["Sc", 0.0705, 0.5661, 0.7789], ["Sc", 0.8849, 0.5719, 0.3349], ["O", 0.7265, 0.5914, 0.3084], ["O", 0.0483, 0.2534, 0.2955], ["Hf", 0.7677, 0.5935, 0.4576], ["O", 0.7018, 0.1661, 0.8219], ["Hf", 0.6303, 0.2953, 0.8411], ["Hf", 0.0996, 0.6688, 0.4997], ["Sc", 0.3609, 0.9987, 0.4102], ["Hf", 0.6155, 0.998, 0.7761], ["O", 0.1983, 0.843, 0.4573], ["Sc", 0.4975, 0.13, 0.5125], ["Sc", 0.1281, 0.3222, 0.5553], ["O", 0.2943, 0.0584, 0.7726], ["O", 0.2999, 0.2343, 0.2702], ["Sc", 0.8791, 0.0966, 0.6295], ["Sc", 0.725, 0.4714, 0.7309], ["O", 0.2939, 0.2759, 0.7792], ["Hf", 0.9985, 0.8031, 0.8218], ["O", 0.7522, 0.677, 0.7307], ["Sc", 0.7338, 0.5126, 0.5999], ["O", 0.0543, 0.3686, 0.8051], ["Sc", 0.2377, 0.149, 0.5976], ["O", 0.5698, 0.5328, 0.6148], ["O", 0.3912, 0.1601, 0.4563], ["O", 0.4941, 0.9789, 0.4654], ["O", 0.6889, 0.4842, 0.8173], ["O", 0.8846, 0.4852, 0.5788], ["Hf", 0.2426, 0.3367, 0.3185], ["Hf", 0.583, 0.3906, 0.3395], ["O", 0.8712, 0.974, 0.3814], ["O", 0.7342, 0.9819, 0.4684], ["Hf", 0.936, 0.1111, 0.4567], ["Sc", 0.4709, 0.5072, 0.538], ["Hf", 0.8736, 0.1101, 0.3203], ["Sc", 0.4057, 0.7136, 0.7387], ["O", 0.1496, 0.8879, 0.6575], ["O", 0.4891, 0.7538, 0.4502], ["O", 0.4439, 0.5478, 0.8382], ["O", 0.6984, 0.2392, 0.4708], ["O", 0.4581, 0.4619, 0.3438], ["O", 0.3398, 0.274, 0.6594], ["O", 0.7247, 0.9462, 0.5868], ["O", 0.5507, 0.7093, 0.5527], ["Sc", 0.582, 0.8892, 0.524], ["Hf", 0.4566, 0.6001, 0.4017], ["O", 0.7256, 0.4521, 0.3995], ["Hf", 0.5918, 0.118, 0.3013], ["O", 0.4445, 0.2064, 0.8713], ["O", 0.8682, 0.411, 0.7511], ["O", 0.9193, 0.2031, 0.5275], ["O", 0.9481, 0.459, 0.4757], ["O", 0.3224, 0.781, 0.6743], ["O", 0.4683, 0.1884, 0.3469], ["O", 0.4649, 0.9518, 0.3541], ["O", 0.5153, 0.6928, 0.6747], ["O", 0.9457, 0.2535, 0.6937], ["H", 0.1319, 0.8713, 0.222], ["H", 0.3737, 0.4759, 0.2232], ["H", 0.2903, 0.5458, 0.234], ["H", 0.7876, 0.9048, 0.2477], ["H", 0.4432, 0.6208, 0.8579], ["H", 0.1527, 0.2714, 0.9019], ["H", 0.8358, 0.3392, 0.9051], ["H", 0.9082, 0.5428, 0.8658]]}, "definitions": "The barrier for holes is the channel's valence edge less the insulator's, and that for electrons is the insulator's conduction edge less the channel's. By our own rule, the glass's valence edge passes over one filled level for every 20 anions, which in oxides usually puts it 0.2 to 0.7 eV under the highest, and with nitrogen can put it further. Its conduction edge passes over up to as many empty levels that are spread over fewer than ten atoms.", "run_times": ["r²SCAN and HSE06 on the channel in our DFT code, 2 runs (3 to 12 atoms): 24 to 45 s each on 16 vCPUs (AMD EPYC, Intel Xeon).", "melt, quench and vibrations of the glass with PET-MAD, 6 runs (98 atoms): 1,134 to 1,281 s each on 4 vCPUs (Intel Xeon).", "r²SCAN relaxation of the glass in our DFT code, 6 runs (98 atoms): 154 to 332 s each on 16 vCPUs (AMD EPYC, Intel Xeon).", "levels of the glass in our DFT code, once with HSE06 and twice with dielectric-dependent PBE0, 6 runs (98 atoms): 350 to 711 s each on 16 vCPUs (AMD EPYC, Intel Xeon).", "melt and quench of the film with PET-MAD, 16 runs (138 atoms): 1,735 to 2,803 s each on 4 vCPUs (AMD EPYC).", "relaxation of the sheet on the film with PET-MAD and D3, 16 runs (174 atoms): 469 to 743 s each on 4 vCPUs (AMD EPYC).", "r²SCAN+rVV10 relaxation of the stack in our DFT code, 16 runs (174 atoms): 105 to 289 s each on 16 vCPUs (AMD EPYC, Intel Xeon)."]}